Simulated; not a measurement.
{"formula": "CdGeN2", "space_group": "Pna2_1", "property": "point defect", "of": {"defect": "O on N's site", "site": ["N", "4a", 0.0475, 0.5928, 0.3435]}, "method": {"name": "r²SCAN supercell at one k-point, searched from several starting structures in PBEsol, corrected for its size, and set against HSE06's band edges", "program": "VASP 6.6.1, with our DFT code for the band edges and the permittivity, and pydefect 0.10.1 for the correction", "known_error": "Twenty donors' levels were 0.15 eV from measured ones on average, but the seven deeper than 0.1 eV were 0.4 off and the worst 1.4; formation energies were 0.5 eV off for Schottky and Frenkel pairs, nearly all in halides, and a like calculation of neutral oxygen vacancies was 0.8 eV off."}, "notes": ["Charges from +1 to −1 were calculated, in a supercell of 64 atoms whose images lie 10.4 Å apart. There, at one mean-value k-point, away from Γ, VASP relaxed twelve defect structures with PBEsol, and then, with r²SCAN, the best at each charge that the defect held. A relaxation stops, often at its first step in the second functional, once it is predicted to gain under 4 meV more in the first or 8 meV in the second, and that gain is counted. One that runs out of steps may have up to 50 meV left. The size correction (after Kumagai and Oba) uses a static permittivity of 10.8 to 11.9 by axis. Of two sites it is on the one that is lowest at a charge of +1, by 0.03 eV in PBEsol. Its other charges were started only there, and on another site its levels may differ.", "Only the nearest neighbours are listed, so longer bonds may be left out.", "The remaining notes are on the crystal's structure and ground state.", "The gap in r²SCAN is typically 20 to 30% too narrow, by our tests."], "caution": "Some of these results are doubtful; see the notes after them.", "structure": {"cell": {"a": 5.613, "b": 6.891, "c": 5.425}, "sites": [["Cd", "4a", 0.0789, 0.1236, 0], ["Ge", "4a", 0.0662, 0.6254, 0.0033], ["N", "4a", 0.0475, 0.5928, 0.3435], ["N", "4a", 0.1143, 0.1576, 0.4151]], "relaxed_in": "r²SCAN", "starting_structure": "a calculated one from the Materials Project"}, "values": {"host_band_gap_eV": 2.27, "stable_charges": [1, 0], "transition_levels": [{"charges": "+1/0", "above_valence_band_eV": 2.25, "below_conduction_band_eV": 0.02, "kind": "shallow donor"}], "formation_energy_with_fermi_level_at_valence_band_top_eV": {"+1": -1.79, "0": 0.46}, "formation_energy_with_fermi_level_in_mid_gap_eV": -0.66, "growth_for_these_energies": {"chemical_potentials_from_elements_at_0_K_eV": {"O": -2.67, "N": -0.06}, "in_equilibrium_with": ["elemental Cd", "solid Ge₃N₄ from the Materials Project", "solid Cd₂GeO₄ from the Materials Project"]}}, "ground_state": {"method": "r²SCAN", "program": "our DFT code", "energy_above_hull_meV_per_atom": 0, "magnetic_order": "none"}, "notes_on_the_results": {"notes": ["Aligned by the mean electrostatic potential, HSE06's valence-band top lies 0.56 eV below r²SCAN's, and its conduction-band bottom 0.22 eV above r²SCAN's, whose gap is 1.48 eV with the supercell's settings. Unless it is said below, a deep level stays put while those edges move, so its depth changes by that edge's shift.", "The level (+1/0) is shallow: no deeper state of its electron was found by a search that began in PBEsol, and a hydrogen-like model with a calculated band mass of 0.17 free-electron masses binds it by roughly 0.018 eV.", "At a charge of +1, it has 2 Ge at 1.90 Å and 2 Cd at 2.39 Å, where N had 2 Ge at 1.86 Å and 2 Cd at 2.25 to 2.27 Å.", "By these energies the crystal can't form from N₂ at 1000 K and 1 bar (−1.03 eV for N), so the growth that needs the least of that gas is taken, whether or not it is the best.", "At a charge of −1 the extra electrons spread widely from each of the search's usual starting structures that settled in PBEsol, whose conduction band lies too low. So four distorted starting structures were relaxed again at a k-point where that band lies 0.87 eV higher. The lowest structure that kept those electrons localised was relaxed in r²SCAN at the usual k-point, and kept them there too.", "With the Fermi level at the valence-band top, the formation energy is 4.95 eV at a charge of −1. By these runs that charge is never stable, and in a larger cell the defect may not keep it.", "With the Fermi level less than 1.79 eV above the valence-band top its energy is below zero, so it would form until it had pushed the Fermi level back."]}, "run_times": {"this_property": ["Our DFT code, r²SCAN single point (16 atoms, 48 k-points): 8 s on 4 vCPUs (Intel Xeon 6975P-C).", "Our DFT code, HSE06 single point with band energies (16 atoms, 90 k-points, bands at 1 k-point): 1.9 min on 16 vCPUs (AMD EPYC).", "Our DFT code, r²SCAN single point with band energies (16 atoms, 108 k-points, bands at 4 k-points): 14 s on 4 vCPUs (AMD EPYC 9R45).", "Our DFT code, r²SCAN DFPT Γ-point phonons, permittivity and Born charges with their ground state (16 atoms, 120 k-points, further k-points of its own for the field's response): 9 s on one H100 GPU.", "pydefect, finite-size charge corrections, 12 runs: 2 to 4 s each on 4 vCPUs (AMD EPYC), summing to 26 s.", "Its runs, timed or not, include those on the perfect crystal, and any on an element, but not those behind its hull of competing phases."]}}